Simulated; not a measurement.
{"material": "amorphous Si₉₃La₇ oxynitride with 15% N", "family": "silicate, aluminate and oxynitride glasses", "design": {"Al": 0, "Mg": 0, "Sr": 0, "La": 7, "Y": 0, "Sc": 0, "Ta": 0, "Ti": 0, "nitrogen": 15}, "nominal_atomic_percent": {"Si": 32.89, "La": 2.48, "O": 54.94, "N": 9.7}, "method": "A learned potential (a NEP fitted to r²SCAN) cooled 16 melts of about 399 atoms from 4175 K at 7 K/ps in LAMMPS. Anions were kept from pairing in the melts, and any percentage of N in the name is of the anions. The densities and neighbours are the potential's, at 300 K, over the 16 that stayed amorphous. The mean coordination counts the anions around a cation, which lie within 3.2 Å of La and 2.1 Å of Si, or 0.1 Å more for nitrogen. The neighbours are counted in the same way. The rest are means over small cells, which the potential quenched faster. r²SCAN in the DFT code relaxed the atoms without spin, in a cell whose volume the potential had set, and HSE06 was run on the result. A gap lies between a cell's highest filled and lowest empty levels at Γ, so tail and defect states count. The formation energy is from the elements' crystals and O₂ and N₂ molecules, with no correction. The quench is many orders of magnitude faster than any real melt's, and the glass has no hydrogen or pores, so a deposited film may be denser or lighter. This composition may crystallise, unmix or lose nitrogen when it is really melted.", "check_against_measurements": {"summary": "This method's density was compared with 56 measurements on bulk silicate, aluminate and oxynitride glasses, of which 23 were new after the potential's last refit. It was 4% low on average and 11% low at worst, in the only glass with Ta, and a change between two glasses was off by 3.7% (root mean square). Only one glass had Ti, and every one with nitrogen also had Mg, Sr, Sc, Y or La. The number density is the same quantity over the known mean mass, so it has the same errors. No deposited film was compared, and nor was any gap, formation energy or coordination number.", "properties": {"density": {"bar": "met", "least_change_taken_as_resolved": "8%"}, "number density": {"bar": "met", "least_change_taken_as_resolved": "8%"}}}, "density_g_per_cm3": {"mean": 2.671, "standard_error": 0.016}, "atoms_per_nm3": {"mean": 70.497, "standard_error": 0.367}, "mean_coordination": {"mean": 4.161, "standard_error": 0.007}, "formation_energy_ev_per_atom": {"mean": -2.614, "standard_error": 0.009}, "r2scan_gap_ev": {"mean": 3.554, "standard_error": 0.25}, "hse06_gap_ev": {"mean": 4.732, "standard_error": 0.231}, "each_glass_density_g_per_cm3": [2.747, 2.765, 2.647, 2.75, 2.627, 2.676, 2.76, 2.555, 2.642, 2.661, 2.683, 2.646, 2.564, 2.713, 2.608, 2.697], "neighbours": {"La": {"O": {"number": 5.297, "distance_angstrom": 2.59}, "N": {"number": 1.013, "distance_angstrom": 2.599}}, "Si": {"O": {"number": 3.187, "distance_angstrom": 1.632}, "N": {"number": 0.812, "distance_angstrom": 1.727}}}, "small_cells": {"asked": 6, "relaxed": 6, "with_hse06": 6, "whose_relaxation_ended_early": 0, "with_crystalline_order": 0}, "run_times": ["a learned potential's quench at 7 K/ps in LAMMPS, 4 melts to a run, 4 runs (399 to 401 atoms): 4,479 to 5,190 s each on 4 vCPUs (AMD EPYC).", "a learned potential's quench of 6 small cells in LAMMPS (82 atoms): 293 s on 4 vCPUs (AMD EPYC).", "r²SCAN relaxation, 6 runs (82 atoms): 22 to 49 s each on 16 vCPUs (AMD EPYC, Intel Xeon).", "r²SCAN single point, 6 runs (82 atoms): 5 to 18 s each on 16 vCPUs (AMD EPYC, Intel Xeon).", "HSE06 single point, 6 runs (82 atoms): 12 to 20 s each on 16 vCPUs (AMD EPYC, Intel Xeon)."]}